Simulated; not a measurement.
{"formula": "GdFe3", "space_group": "R-3m", "property": "optical response and colour of a metal", "method": {"name": "r²SCAN", "program": "dft", "known_error": "In our tests on 21 metals, its reflectance near 633 nm missed the measured one by 4 percentage points in the median, but by 19 to 28 in copper, TiN and AuAl₂, and in an earlier test by 38 in VN."}, "notes": ["The spectrum is that of independent particles, without local fields or spin–orbit coupling. The free electrons' damping isn't calculated, but taken as 0.1 eV. The transitions between bands are smeared by 0.1 eV, and their lifetimes, which would smooth peaks and dips, are left out.", "A reflectance is a flat surface's at normal incidence, and the colour is that of its mirror reflection in daylight. They and ε are means over polarisations. The film is free-standing and has that mean ε, and the sunlight is AM1.5G. The sphere is far smaller than the wavelength, and a value for a range is a mean over photon energy.", "These are the figures of the magnetic order that is given, and can change much with that order. The plasma energy and colour can be far off if the moments are false. r²SCAN misplaces the f levels of Gd, so the transitions from or to them are unreliable.", "The lowest plasmon is taken as the first energy at which ε₁ rises through zero with an ε₂ under 2, or under 5 if that zero is sharp. The strongest peak of energy loss can lie far higher. Over 8 eV ε₁ often grazes zero, so the plasmon can be many eV wide, and another zero could have counted. Its energy hasn't been tested against measurement.", "The remaining notes are on the crystal's structure and ground state.", "r²SCAN can give a metal moments that are too large, or that the real one lacks, and can choose the wrong order."], "caution": "The crystal's structure or ground state is in some doubt; see the notes after the results.", "values": {"unscreened_plasma_energy_of_free_electrons_eV": 2.73, "least_unscreened_plasma_energy_over_polarisations_eV": 2.41, "polarisation_of_plasmon_and_onset": "across c", "lowest_plasmon_eV": 8.61, "interband_onset_eV": null, "reflectance_percent": {"450 nm": 51, "550 nm": 54, "633 nm": 57, "650 nm": 57}, "permittivity_at_633_nm": {"ε1": -0.82, "ε2": 23}, "interband_ε2": {"0.5 eV": 70, "0.75 eV": 46, "1 eV": 31, "1.25 eV": 29, "1.5 eV": 27, "2 eV": 22, "3 eV": 15, "5 eV": 6.8}, "plasmonic_quality_−ε1/ε2_at_633_nm": 0.04, "colour_CIELAB": {"L*": 79, "a*": 1, "b*": 3, "C*": 3}, "sunlight_absorbed_by_an_opaque_piece_percent": 43, "daylight_through_a_10_nm_film_percent": 22, "width_of_hyperbolic_range_eV": 0.0, "absorption_of_a_small_sphere_in_water_um2_per_um3": {"400 to 700 nm": 15, "700 to 1350 nm": 4.8}, "mean_interband_ε2_from_800_to_2500_nm": 38}, "structure": {"cell": {"a": 5.21, "c": 24.441}, "sites": [["Gd", "3a", 0, 0, 0], ["Gd", "6c", 0, 0, 0.1421], ["Fe", "3b", 0, 0, 0.5], ["Fe", "6c", 0, 0, 0.3323], ["Fe", "18h", 0.1684, 0.8316, 0.2533]], "relaxed_in": "r²SCAN", "starting_structure": "a measured one from the Crystallography Open Database"}, "ground_state": {"method": "r²SCAN", "program": "dft", "energy_above_hull_meV_per_atom": 0, "magnetic_order": "ferrimagnetic"}, "notes_on_the_results": {"notes": ["The free electrons' plasma energy is 2.73 eV (2.9 across c and 2.4 along c). The plasmon is given for light polarised across c, where the crystal conducts best. That polarisation's ε₁ first rises through zero at 0.98 eV, but with an ε₂ of 33 that is too damped to count as a plasmon. The lowest zero that is sharp, or has little loss, is the plasmon at 8.61 eV.", "For light polarised across c, the ε₂ of the transitions between bands is already over 1 at 0.3 eV, the lowest energy that is looked at, so no onset is given. A clear window, in which it stays under 1 just above the plasmon, is looked for only where the plasmon lies under 5 eV.", "At 633 nm, by axis, ε is −1.6 + 22i across c and 0.76 + 25i along c.", "The absorption of a small sphere of it in water has no strong, clear peak between 0.5 and 5 eV, but rises to 75 μm² per μm³ by 5 eV. The sphere's plasmon needs ε₁ near −3.5 and a small ε₂.", "From 0.3 eV, the lowest energy that is looked at, to 0.55 eV, ε₁ is negative for one polarisation and positive for another, and that is the widest of several such stretches. But to count as hyperbolic it has to be larger in size than ε₂ in both, and no such range is 0.05 eV wide. Within that stretch it comes nearest at 0.36 eV, where ε is −18 + 94i across c and 18 + 109i along c.", "The remaining notes are on the crystal's structure and ground state.", "Learned potentials relaxed some other structures of this formula and put them higher, and DFT didn't calculate them, so one may still be lower."]}, "run_times": {"this_property": ["r²SCAN single point with independent-particle optics (12 atoms, 500 k-points, 139 empty bands, spin-polarised): 35 min on 16 vCPUs (AMD EPYC)."]}}